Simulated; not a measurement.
{"formula": "LaAg5Se4", "space_group": "Immm", "property": "dielectric response", "method": {"name": "r²SCAN perturbation theory, at 0 K", "program": "dft", "known_error": "In our tests against measurements, in r²SCAN, electronic permittivities were typically 5% off (81 crystals)."}, "notes": ["HSE06, or a U, can also open a gap in a crystal that is really a metal, and an insulator's response then doesn't apply to it.", "The remaining notes are on the crystal's structure and ground state.", "r²SCAN puts Cu's and Ag's filled d levels too high, so such a compound's gap is typically 0.6 to 1.1 eV too narrow, and can close."], "caution": "Some of these results are doubtful; see the notes after them.", "structure": {"cell": {"a": 4.337, "b": 7.828, "c": 14.386}, "sites": [["Ag", "2a", 0, 0, 0], ["Ag", "8l", 0, 0.2132, 0.3174], ["La", "2d", 0.5, 0, 0.5], ["Se", "4h", 0, 0.271, 0.5], ["Se", "4j", 0.5, 0, 0.2866]], "relaxed_in": "r²SCAN", "starting_structure": "a calculated one from the Alexandria database"}, "values": {"static_permittivity": null, "electronic_permittivity": null, "ionic_permittivity": null, "refractive_index": null, "principal_refractive_indices": null, "birefringence": null, "reflectance_below_the_gap": null, "electronic_polarisability_Å3_per_formula_unit": null, "static_permittivity_tensor": null, "electronic_permittivity_tensor": null, "born_charges_e": null, "infrared_active_frequencies_cm-1": null, "permittivity_that_each_adds": null, "other_optical_frequencies_cm-1": null, "highest_polar_longitudinal_frequency_cm-1": null}, "ground_state": {"method": "r²SCAN", "program": "dft", "energy_above_hull_meV_per_atom": 52, "magnetic_order": "none"}, "notes_on_the_results": {"notes": ["No permittivity is given. In r²SCAN the crystal has no gap, so it screens a steady field completely.", "The crystal has no gap in r²SCAN, and a separate run found one of 0.43 eV in HSE06."]}}